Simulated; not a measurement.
{"material": "amorphous Si₈₅Sr₁₅ oxynitride with 52% N", "nominal_atomic_percent": {"N": 30.93, "O": 28.55, "Si": 34.44, "Sr": 6.08}, "how_its_cells_were_made": "The learned potential PET-MAD-S 1.6 cooled 6 melts of about 99 atoms (starting temperature 3800 to 4200 K) at 84 to 93 K/ps, with its pressure corrected to DFT's, to 45% of their starting temperature, and then to 300 K in a few ps. VASP, in r²SCAN+rVV10 without spin, then relaxed each glass's atoms and volume at 0 K. Springs kept the hot anions from pairing. So fast a quench leaves more disorder than a real glass has, and the composition may really crystallise or unmix.", "cell": "Number 1 of 6. One cell's values scatter about the glass's.", "atoms_in_the_cell": {"N": 32, "O": 30, "Si": 36, "Sr": 6}, "structure": {"method": "A learned potential's quench, last relaxed in r²SCAN+rVV10 by our DFT code.", "cubic_cell_side_angstrom": 11.155, "positions_angstrom": {"N": [[10.9, 3.24, 8.65], [9.29, 0.99, 7.34], [5.29, 4.32, 0.67], [8.28, 9.4, 6.35], [4.73, 9.42, 10.69], [7.55, 0.78, 2.19], [8.73, 5.45, 6.63], [10.06, 1.56, 3.41], [11.04, 9.96, 6.63], [2.06, 5.98, 4.36], [0.74, 5.02, 6.56], [6.47, 9.76, 8.49], [5.5, 7.19, 0.67], [8.12, 7.4, 8.32], [3.11, 3.24, 2.24], [5.55, 3.24, 3.4], [1.04, 3.31, 4.19], [0.45, 1.56, 6.15], [7.14, 5.55, 2.27], [5.56, 7.06, 9.15], [10.41, 5.3, 4.13], [5.26, 3.22, 9.37], [0.77, 0.52, 8.41], [7.53, 4.64, 4.75], [5.72, 5.02, 7.15], [3.42, 6.65, 7.19], [2.81, 1.82, 9.69], [9.6, 3.1, 5.6], [0.96, 5.14, 2.03], [1.97, 8.43, 5.64], [7.24, 3.06, 7.08], [6.02, 7.71, 6.55]], "O": [[9.75, 6.47, 1.7], [5.02, 1.94, 0.83], [7.39, 2.47, 11.0], [10.42, 7.48, 6.66], [5.32, 0.69, 9.3], [0.44, 7.73, 2.93], [7.75, 1.28, 5.0], [9.18, 9.95, 8.83], [2.49, 11.02, 6.19], [1.59, 10.59, 10.77], [9.61, 1.56, 0.58], [10.32, 5.83, 8.77], [9.1, 7.93, 3.87], [3.11, 7.2, 9.97], [1.65, 5.38, 9.0], [1.23, 7.97, 8.22], [4.3, 7.25, 4.65], [4.48, 9.68, 5.38], [9.72, 3.83, 1.79], [2.73, 10.55, 3.68], [9.71, 9.04, 1.45], [2.77, 7.37, 1.89], [6.67, 8.79, 4.2], [4.47, 2.34, 7.26], [0.72, 2.48, 1.57], [7.45, 5.74, 10.65], [7.73, 8.49, 10.53], [8.82, 10.39, 3.93], [7.75, 11.02, 10.8], [3.31, 10.49, 8.68]], "Si": [[1.69, 6.63, 2.74], [5.38, 8.36, 5.14], [4.25, 1.86, 8.91], [6.26, 5.73, 0.88], [1.56, 3.55, 2.54], [9.21, 4.71, 5.15], [7.22, 4.7, 6.42], [2.37, 6.81, 8.57], [0.34, 4.72, 8.11], [8.46, 0.79, 3.58], [10.42, 5.19, 2.42], [9.44, 10.42, 7.21], [10.04, 7.9, 2.5], [6.67, 4.45, 3.36], [2.11, 0.29, 9.49], [9.43, 6.59, 7.61], [5.13, 6.59, 7.55], [0.82, 4.93, 4.94], [2.86, 9.86, 5.1], [1.01, 0.11, 6.77], [8.27, 9.09, 4.66], [8.0, 1.14, 0.67], [5.69, 3.39, 7.74], [10.89, 1.82, 7.8], [7.72, 9.91, 9.64], [4.65, 7.73, 10.51], [7.18, 7.09, 9.75], [2.9, 6.96, 5.49], [7.18, 8.59, 7.42], [5.81, 2.95, 10.95], [8.4, 2.05, 6.29], [10.31, 2.25, 1.89], [4.72, 3.2, 1.95], [0.6, 8.41, 6.72], [4.86, 10.28, 9.28], [10.9, 2.3, 4.79]], "Sr": [[2.69, 4.05, 10.84], [2.94, 9.73, 1.43], [3.51, 2.01, 4.74], [6.99, 9.16, 1.6], [10.9, 9.17, 10.48], [9.25, 4.05, 10.38]]}}, "density": {"method": "The volume that VASP's r²SCAN+rVV10 gave after the learned potential's quench.", "known_error": "It was 4% from the measured density (root mean square) in 45 oxide glasses and dense films.", "g_per_cm3": 2.95}, "thermal_conductivity": {"method": "Calculated by the harmonic theory of Allen and Feldman, in r²SCAN+rVV10 without spin, by our plane-wave PAW DFT code. That relaxed the cell's atoms again at its volume, to 0.003 eV/Å, and found its force constants by perturbation theory, at 500 eV and Γ. They were interpolated to 4×4×4 wavevectors, with the long-ranged forces of the Born charges. A mode's diffusivity sums its couplings to the others by the heat flux, and we gave that sum's delta function a Gaussian's standard deviation of 1.5 meV, which is four spacings of the lower half of the modes. The modes have Bose–Einstein statistics, and the structure is frozen at every temperature. Anharmonicity, the long free paths of sound waves, any electrons' heat and a film's interfaces are left out.", "known_error": "It usually reads low, and it failed its check on films. For about 55 bulk oxide glasses at room temperature, it gave a median 0.8 of the measured value, and 0.65 to 1.1 for eight in ten. About a quarter of those were measured as diffusivities, which we multiplied by our own heat capacities. For 19 oxide and nitride films the median was 0.8 too, but that range was 0.5 to 1.6, and it predicted the changes between one laboratory's films no better than assuming none. In–Zn and In–Ga–Zn oxides read 0.45 to 0.75, and no oxide of Hf or Zr could be checked. Other temperatures are nearly unchecked, and the cold values can be much lower still, as Si₃N₄'s was at 100 K.", "at_300_k_w_per_m_k": 0.891, "along_x_y_and_z_at_300_k_w_per_m_k": [1.03, 0.904, 0.742], "by_temperature_w_per_m_k": {"100 K": 0.386, "150 K": 0.571, "200 K": 0.709, "250 K": 0.812, "300 K": 0.891, "400 K": 0.998, "500 K": 1.06, "600 K": 1.11}}, "dielectric_response": {"method": "Perturbation theory in r²SCAN+rVV10 by our DFT code, on a shifted 2×2×2 mesh, with the ions' part from the harmonic modes at Γ. One soft mode can dominate that part in a cell.", "known_error": "These weren't themselves checked against measurements. In 356 oxide cells both constants were a median 2% above those of a method in VASP, whose static constant erred by about 25% against measured oxides. That one was 1.6 to 1.8 times too high for five of nine films with much La or Zr, and only 0.4 to 0.6 of the four highest measured constants, those of Nb₂O₅, SrTa₂O₆, LaLuO₃ and a bismuth borate.", "electronic_dielectric_constant": 3.08, "static_dielectric_constant": 8.27, "mean_born_charges_e": {"N": -2.21, "O": -1.86, "Si": 3.09, "Sr": 2.55}}, "run_times": ["r²SCAN+rVV10 relaxation, perturbation theory with a field and Allen–Feldman sums in our DFT code (104 atoms): 443 s on 16 vCPUs (AMD EPYC)."]}